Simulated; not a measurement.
{"material": "Zr5Sn3S", "space_group": "P6_3/mcm (193)", "method": "Plane-wave PAW DFT in our DFT code, on a perfect, fully ordered crystal, which may really be disordered, or stable only at another pressure or temperature. The main method, r²SCAN, relaxed it at 0 K within its space group, and searched its primitive cell for a lower electronic or magnetic state. Its Fermi surface is in r²SCAN, PBEsol, LAK (the meta-GGA of Lebeda, Aschebrock and Kümmel), HSE06 and r²SCAN with spin–orbit coupling, all from that structure and any moments, with no further search. Spin–orbit coupling is left out unless it's named. The interpolated bands were cut into sheets at a row of energies, for a thermal mean at 295 K, and Chambers's formula was summed over the electrons' semiclassical orbits on them, without magnetic breakdown. Except in any section on phonons, the scattering isn't calculated. Every state is assumed to have either the same mean free path λ or the same relaxation time, whose size then cancels from the weak-field Hall coefficient. In r²SCAN with spin–orbit coupling the sheets are the program's coarser ones, since the run with the usual ones failed. The Hall tensors for assumed scattering in r²SCAN, PBEsol, LAK, HSE06 and r²SCAN with spin–orbit coupling, at 295 K, and any bands' parts of them, come instead from further runs, in which our own code summed the weak-field limit of Chambers's formula over the sheets' triangles, with no orbits. Those sheets were cut at the usual accuracy. In r²SCAN, PBEsol, LAK and HSE06 that sum took a denser row of energies, since its terms change sharply with energy.", "definitions": "The Hall tensor R is that of E = (R B) × J, and is negative for electrons. Its mean is a third of its trace. The Hall density is 1/|eR|, from that mean, and counts the carriers only for a single round pocket. ρλ is the resistivity times an equal path, and its mean is that of the mean conductivity. The Hall mobility is the size of the mean R over the mean resistivity, so in an anisotropic metal it mixes directions. It's left out where the anisotropy is extreme, or puts it above the mobility for every choice of axes. The ballistic conductance is per area of the named plane. x lies along a, y in the plane of a and b, and z at right angles to both.", "tests": "Our tests, as shares of a Hall tensor's largest component (or of 0.5e-10 m³/C, if that is more), for assumed scattering: in the main method, finer meshes and sheets moved about 4,000 metals' tensors at 0 K by a median 0.3%, about one in 100 by over 10%, and the worst by 56%. Our own sum over the triangles stands in for the orbits where the usual sheets failed, where ρλ differs over tenfold between directions, or where the tensors at 0 and 295 K lie very far apart. In PBEsol, VASP with BoltzTraP2 repeated 131 cells of up to 8 atoms within a median 2.5% for equal paths and 5% for equal times, though a tenth were over about 20% off, and the worst 73%. The finer settings moved the mean transverse magnetoresistance at 100 T nm by a median 0.3% of itself and up to 20%, where it's over 0.001%. HSE06's k-mesh is twice as coarse as the others', and neither it nor the phonons' meshes were tested.", "lab_check": "Our Hall coefficients missed their lab check, which was fixed beforehand for equal paths. In 15 nonmagnetic compounds at room temperature, two of them silicides and none an aluminide, the main method's differed from the measured ones by a median 59%, with one sign wrong, and 5 of 14 elements' signs were wrong too. For equal times the compounds' differed by 57%, with no sign wrong. With the phonons' own scattering they differed by 39%, with no sign wrong, in the 14 that gave a value. Most of the measurements are of films or were read off figures, and three doubtful ones were left out. Other studies of three of our worst misses, which we looked for only afterwards, differ from those used by up to tenfold and lie nearer to ours, so these figures may overstate our errors up to twofold.", "series": ["Crystals in P6_3/mcm with 6 Sn, 4+6 Zr and 2 X in the primitive cell: Hall coefficients"], "doubts": ["Some of these results are doubtful; see the notes after them."], "with_the_phonons'_scattering": "Its phonons weren't calculated, so its stability is unchecked too.", "Hall_coefficient_at_295_K_for_assumed_scattering_1e-10_m3_C": {"r²SCAN": {"equal_mean_free_paths": {"field along a": -0.777, "field along c": 1.19, "mean": -0.121}, "equal_relaxation_times": {"field along a": 5.81, "field along c": 1.04, "mean": 4.22}}, "PBEsol": {"equal_mean_free_paths": {"field along a": -0.903, "field along c": 1.12, "mean": -0.23}, "equal_relaxation_times": {"field along a": 4.66, "field along c": 0.748, "mean": 3.36}}, "LAK": {"equal_mean_free_paths": {"field along a": -0.674, "field along c": 0.603, "mean": -0.248}, "equal_relaxation_times": {"field along a": 6.61, "field along c": 0.818, "mean": 4.68}}, "HSE06": {"equal_mean_free_paths": {"field along a": -0.732, "field along c": 1.73, "mean": 0.089}, "equal_relaxation_times": {"field along a": 6.58, "field along c": 3.05, "mean": 5.41}}, "r²SCAN with spin–orbit coupling": {"equal_mean_free_paths": {"field along a": 0.44, "field along c": 3.54, "mean": 1.47}, "equal_relaxation_times": {"field along a": 7.75, "field along c": 1.99, "mean": 5.83}}}, "its_mean_for_equal_paths": {"sign": "The methods disagree on its sign.", "range_across_methods_1e-10_m3_C": 1.72, "as_percent_of_their_mean_size": 400.0, "equal_times_give_the_opposite_sign_in": ["r²SCAN", "PBEsol", "LAK"]}, "from_that_mean": {"r²SCAN with spin–orbit coupling": {"sign": "as of holes", "Hall_density_1e22_per_cm3": 4.24, "Hall_density_per_atom": 0.895, "Hall_mobility_for_each_nm_of_path_cm2_V_s": 0.456}}, "by_band_in_r²SCAN_for_equal_paths": {"about": "The bands near the Fermi level, upwards in energy, but for those with next to no part. Two that a screw axis sticks together on a face of the zone count as one.", "bands": [{"percent_of_the_conductivity": 51.0, "part_of_the_mean_Hall_coefficient_1e-10_m3_C": 5.44}, {"percent_of_the_conductivity": 48.9, "part_of_the_mean_Hall_coefficient_1e-10_m3_C": -5.38}, {"percent_of_the_conductivity": 0.1, "part_of_the_mean_Hall_coefficient_1e-10_m3_C": -0.174}]}, "magnetoresistance": {"about": "The rise of the resistivity in a field, in % and to no finer than 0.001, for equal paths. It depends only on the field times the path. A mean is over fields and currents along x, y and z. These values have no lab check.", "transverse_mean": {"r²SCAN": {"100 T nm": 2.8, "1000 T nm": 58.0}, "PBEsol": {"100 T nm": 2.6, "1000 T nm": 55.0}, "LAK": {"100 T nm": 2.9, "1000 T nm": 61.0}, "HSE06": {"100 T nm": 2.9, "1000 T nm": 60.0}, "r²SCAN with spin–orbit coupling": {"100 T nm": 2.1, "1000 T nm": 52.0}}, "longitudinal_mean": {"r²SCAN": {"100 T nm": 1.6, "1000 T nm": 27.0}, "PBEsol": {"100 T nm": 1.4, "1000 T nm": 25.0}, "LAK": {"100 T nm": 1.6, "1000 T nm": 28.0}, "HSE06": {"100 T nm": 1.6, "1000 T nm": 28.0}, "r²SCAN with spin–orbit coupling": {"100 T nm": 1.0, "1000 T nm": 21.0}}, "in_r²SCAN_at_100_T_nm": {"field along x": {"current along x": 2.0, "current along y": 3.5, "current along z": 2.3}, "field along y": {"current along x": 3.5, "current along y": 2.0, "current along z": 2.3}, "field along z": {"current along x": 2.6, "current along y": 2.5, "current along z": 0.69}}}, "Fermi_surface": {"r²SCAN": {"rho_lambda_1e-16_ohm_m2": {"along a": 43.1, "along c": 18.6, "mean": 30.0}, "mean_speed_1e5_m_s": 3.87, "ballistic_conductance_1e15_S_m2": {"(0001)": 0.33, "(10-10)": 0.187, "(11-20)": 0.193, "(10-11)": 0.293}}, "PBEsol": {"rho_lambda_1e-16_ohm_m2": {"along a": 40.8, "along c": 18.3, "mean": 29.0}, "mean_speed_1e5_m_s": 3.65, "ballistic_conductance_1e15_S_m2": {"(0001)": 0.34, "(10-10)": 0.197, "(11-20)": 0.203, "(10-11)": 0.301}}, "LAK": {"rho_lambda_1e-16_ohm_m2": {"along a": 44.4, "along c": 18.8, "mean": 30.5}, "mean_speed_1e5_m_s": 3.91, "ballistic_conductance_1e15_S_m2": {"(0001)": 0.326, "(10-10)": 0.184, "(11-20)": 0.189, "(10-11)": 0.288}}, "HSE06": {"rho_lambda_1e-16_ohm_m2": {"along a": 44.1, "along c": 19.0, "mean": 30.7}, "mean_speed_1e5_m_s": 4.46, "ballistic_conductance_1e15_S_m2": {"(0001)": 0.322, "(10-10)": 0.183, "(11-20)": 0.189, "(10-11)": 0.286}}, "r²SCAN with spin–orbit coupling": {"rho_lambda_1e-16_ohm_m2": {"along a": 45.4, "along c": 20.5, "mean": 32.3}, "mean_speed_1e5_m_s": 3.88, "ballistic_conductance_1e15_S_m2": {"(0001)": 0.301, "(10-10)": 0.175, "(11-20)": 0.181, "(10-11)": 0.27}}}, "at_0_K": {"Hall_coefficient_1e-10_m3_C": {"r²SCAN": {"equal_mean_free_paths": {"field along a": -2.4, "field along c": -6.33, "mean": -3.71}, "equal_relaxation_times": {"field along a": 5.91, "field along c": -0.986, "mean": 3.61}}}, "largest_change_of_a_component_with_finer_meshes_and_sheets_in_r²SCAN": {"equal_mean_free_paths": {"1e-10_m3_C": 0.12, "percent_of_the_largest_component": 1.8}, "equal_relaxation_times": {"1e-10_m3_C": 0.006, "percent_of_the_largest_component": 0.1}}}, "copper_calculated_likewise": {"Hall_coefficient_at_295_K_1e-10_m3_C": {"with_the_phonons'_scattering": {"r²SCAN": -0.399, "PBEsol": -0.389, "RPBE": -0.477}, "equal_mean_free_paths": {"r²SCAN": -0.357, "PBEsol": -0.358, "LAK": -0.35, "HSE06": -0.375}, "equal_relaxation_times": {"r²SCAN": -0.452, "PBEsol": -0.453, "LAK": -0.444, "HSE06": -0.472}}, "transverse_magnetoresistance_at_100_T_nm_percent": {"r²SCAN": 0.027, "PBEsol": 0.027, "LAK": 0.027, "HSE06": 0.028}}, "structure_in_r²SCAN": {"conventional_cell": {"lengths_A": [8.557, 8.557, 5.9924], "angles_deg": [90.0, 90.0, 120.0]}, "primitive_vectors_A": [[8.557, 0.0, 0.0], [-4.2785, 7.4106, 0.0], [0.0, 0.0, 5.9924]], "fractional_sites": [["Zr", 0.3333, 0.6667, 0.0], ["Zr", 0.6667, 0.3333, 0.5], ["Zr", 0.6667, 0.3333, 0.0], ["Zr", 0.3333, 0.6667, 0.5], ["Zr", 0.2521, 0.0, 0.25], ["Zr", 0.0, 0.2521, 0.25], ["Zr", 0.7479, 0.7479, 0.25], ["Zr", 0.7479, 0.0, 0.75], ["Zr", 0.0, 0.7479, 0.75], ["Zr", 0.2521, 0.2521, 0.75], ["Sn", 0.6004, 0.0, 0.25], ["Sn", 0.0, 0.6004, 0.25], ["Sn", 0.3996, 0.3996, 0.25], ["Sn", 0.3996, 0.0, 0.75], ["Sn", 0.0, 0.3996, 0.75], ["Sn", 0.6004, 0.6004, 0.75], ["S", 0.0, 0.0, 0.0], ["S", 0.0, 0.0, 0.5]]}, "notes_on_the_results": {"doubts": ["The mean Hall coefficient's sign depends on the scattering: r²SCAN's for equal paths is the opposite of that for equal times, and so may be wrong.", "In r²SCAN its bands' parts of the mean Hall coefficient for equal paths nearly cancel, so unequal scattering could change even its sign.", "In r²SCAN its ρλ differs 2.3-fold between directions, so a polycrystal's Hall coefficient can lie far from this mean."]}, "run_times": ["r²SCAN relaxation of the crystal, with a search for lower electronic states, in our DFT code (18 atoms): 151 s on 32 vCPUs (AMD EPYC).", "r²SCAN Fermi sheets at 295 K, with their orbits in a magnetic field, in our DFT code (18 atoms): 255 s on 16 vCPUs (AMD EPYC).", "r²SCAN Fermi sheets at 0 K, with their orbits in a magnetic field, in our DFT code, 2 runs (18 atoms): 29 to 107 s each on 16 vCPUs (AMD EPYC, Intel Xeon).", "PBEsol Fermi sheets at 295 K, with their orbits in a magnetic field, in our DFT code (18 atoms): 178 s on 16 vCPUs (AMD EPYC).", "LAK Fermi sheets at 295 K, with their orbits in a magnetic field, in our DFT code (18 atoms): 217 s on 16 vCPUs (Intel Xeon).", "HSE06 Fermi sheets at 295 K, with their orbits in a magnetic field, in our DFT code (18 atoms): 401 s on 16 vCPUs (Intel Xeon).", "r²SCAN with spin–orbit coupling Fermi sheets at 295 K, with their orbits in a magnetic field, in our DFT code, in which at least one calculation stopped for want of memory: 163 s on 16 vCPUs (AMD EPYC).", "r²SCAN with spin–orbit coupling Fermi sheets at 295 K, with their orbits in a magnetic field, in our DFT code (18 atoms): 161 s on 16 vCPUs (Intel Xeon).", "r²SCAN Fermi sheets at 295 K, for the sum over their triangles, in our DFT code, 2 runs (18 atoms): 311 to 364 s each on 16 vCPUs (AMD EPYC, Intel Xeon).", "PBEsol Fermi sheets at 295 K, for the sum over their triangles, in our DFT code, 2 runs (18 atoms): 122 to 254 s each on 16 vCPUs (AMD EPYC).", "LAK Fermi sheets at 295 K, for the sum over their triangles, in our DFT code, 2 runs (18 atoms): 413 to 933 s each on 16 vCPUs (Intel Xeon).", "HSE06 Fermi sheets at 295 K, for the sum over their triangles, in our DFT code, 2 runs (18 atoms): 433 to 1,750 s each on 16 vCPUs (AMD EPYC, Intel Xeon).", "r²SCAN with spin–orbit coupling Fermi sheets at 295 K, for the sum over their triangles, in our DFT code (18 atoms): 568 s on 16 vCPUs (AMD EPYC)."]}